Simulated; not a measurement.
{"formula": "SrCu2Zn", "space_group": "R-3m", "property": "plasma frequency and Fermi velocity", "method": {"name": "r²SCAN", "program": "The DFT code and BoltzTraP2 26.3.1", "known_error": "In our tests on 28 metals, its plasma frequencies missed the measured ones by 13% in the median and were mostly too high, most of all in the magnets Fe and FeSn, at 1.7 and 2.6 times the measured."}, "notes": ["BoltzTraP2 interpolated the bands from 264 irreducible k-points. The sums over the Fermi surface are at 300 K, without spin–orbit coupling. The plasma frequency is Drude's, unscreened. All electrons are taken to have one mean free path λ, which isn't calculated. Correlations that make electrons heavier are left out."], "values": {"plasma_frequency_eV": 6.1, "rms_fermi_velocity_1e5_m_per_s": 8.18, "resistivity_times_mean_free_path_1e-16_ohm_m2": 11.8, "lowest_plasma_frequency_eV": 3.4, "highest_plasma_frequency_eV": 7.07, "resistivity_times_mean_free_path_along_best_axis_1e-16_ohm_m2": 9.21, "resistivity_times_mean_free_path_along_worst_axis_1e-16_ohm_m2": 27.4}, "structure": {"cell": {"a": 4.247, "c": 15.821}, "sites": [["Sr", "3a", 0, 0, 0], ["Cu", "6c", 0, 0, 0.1887], ["Zn", "3b", 0, 0, 0.5]], "relaxed_in": "r²SCAN", "starting_structure": "a calculated one from the Open Quantum Materials Database"}, "ground_state": {"method": "r²SCAN", "program": "dft", "energy_above_hull_meV_per_atom": 0, "magnetic_order": "none"}, "notes_on_the_results": {"notes": ["The plasma frequency is 7.07 eV in the ab plane and 3.40 along c, with a root mean square of 6.10. On their own k-mesh, these sums have 0.44 states per eV and atom at the Fermi level.", "The resistivity times λ is 9.21 × 10⁻¹⁶ Ω m² in the ab plane and 27.4 along c, with a harmonic mean of 11.8."]}, "run_times": {"this_property": ["r²SCAN single point with band energies, 3 runs (4 atoms, 675 k-points): from 11 s (bands at 133 k-points) to 17 s (bands at 320 k-points) on 4 vCPUs (AMD EPYC), summing to 40 s.", "BoltzTraP2, band interpolation and Boltzmann transport, 2 runs (4 atoms, 3 bands): 8 s (264 irreducible k-points) and 9 s (133 irreducible k-points) on 4 vCPUs (AMD EPYC).", "Together these used 3.8 vCPU-minutes."]}}